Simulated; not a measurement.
{"formula": "YRu4P12", "space_group": "Im-3", "property": "core-level binding energy in X-ray photoemission", "of": {"line": "Y 3d5/2"}, "method": {"name": "HSE06 without the valence electrons' spin–orbit coupling, with a core electron lifted to the Fermi level on one atom in a supercell of 34 atoms, and the valence electrons relaxed (ΔSCF)", "program": "dft", "known_error": "In our tests without moments, this calculation in HSE06 put 15 measured lines of elements past Ti too low by 0.4 to 2.8 eV, so only differences between one element's crystals should be set against measurements."}, "notes": ["The energies are the calculation's own, with no measured line to set their scale. In the supercell, the DFT code's search for a lower state of the electrons was off. Satellites, vibrations and surfaces are left out."], "values": {"binding_energy_from_the_fermi_level_eV": 156.33, "counted_from": "the Fermi level"}, "structure": {"cell": {"a": 8.051}, "sites": [["Y", "2a", 0, 0, 0], ["Ru", "8c", 0.25, 0.25, 0.25], ["P", "24g", 0, 0.1426, 0.357]], "relaxed_in": "r²SCAN", "starting_structure": "a calculated one from the Materials Cloud three-dimensional crystals database, as copied in the data set Massive Atomic Diversity"}, "ground_state": {"method": "r²SCAN", "program": "dft", "energy_above_hull_meV_per_atom": 50, "magnetic_order": "none"}, "notes_on_the_results": {"notes": ["The same calculation in plain r²SCAN gives 157.67 eV. Part of that difference is the core's own, and alike in all of the element's crystals."]}, "run_times": {"this_property": ["HSE06 single point (17 atoms, 108 k-points): 35 s on 16 vCPUs (AMD EPYC).", "HSE06 ΔSCF core-level binding energy from a ground state and a spin-polarised core-hole run (34 atoms, 54 k-points): 12 min on 16 vCPUs (AMD EPYC).", "r²SCAN single point (17 atoms, 108 k-points): 8 s on 4 vCPUs (AMD EPYC).", "r²SCAN ΔSCF core-level binding energy from a ground state and a spin-polarised core-hole run (34 atoms, 54 k-points): 30 s on 16 vCPUs (AMD EPYC).", "Together these used 3.5 vCPU-hours."]}}